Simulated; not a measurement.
{"film": "amorphous Y₂O₃", "guest": "Sn", "method": "Plane-wave PAW DFT in our DFT code, at Γ, in fixed periodic cells with one added atom of the guest. Many starts were proposed by a learned potential, and r²SCAN found every structure here, with a cutoff of 330 eV, coarse grids and a held total spin. Energies are single points at those structures, with a free spin and the program's search for lower electronic states, in r²SCAN, r²SCAN+rVV10 and PBEsol at 570 eV, and in HSE06 and DD-PBE0 at 510 eV. (The cutoffs are smooth, and the program's warnings quote their upper ends, 10% higher.) Another method may prefer another site, spin or path than r²SCAN's. DD-PBE0 is PBE0 with 1/ε∞ of exact exchange, here 0.26. A full shell with a wide gap was tested for a magnetic state only in r²SCAN. There is no spin–orbit coupling, and no thermal or zero-point term. A cell's highest filled and lowest empty Kohn–Sham levels are given where they lie at the guest, shifted for its images, which can put them outside the gap.", "cells": "The film is modelled by 6 periodic cells, with no surface, which were chosen from 12 for a low energy and a wide gap. First the learned potential PET-MAD-S 1.6 quenched them from the melt at a median rate of about 600 K/ps, with springs to keep hot anions from pairing. r²SCAN, in an earlier build of our DFT code, then aged each by keeping whichever of over 100 local disturbances lowered it, and r²SCAN+rVV10 relaxed it to zero stress. This record uses 1 of them. Cell 1 is left out, as its film partly crystallised during the searches.", "check_against_measurements": "We found no measured energy of solution or charge level to check these against. Ten ions' bonds in silica, two silicate glasses and As₂Se₃ were a mean of 3.7% from those in X-ray absorption, and mostly too long, which missed our mark of 3%. The measured ions have compensating charges nearby, which these lack, and six are in a glass of another composition.", "known_errors": "Cells scatter by a median 0.14 eV, and in 10 trials another seed's first search moved the stablest energy by a mean of 0.15 eV (each about 6% of a typical one), and at worst by 0.65 eV. In cells four times as large, 9 energies at charge +1 moved by a mean of 0.02 eV (about 1%), 16 at +2 by 0.10 eV (2%), and 10 at higher charges by 0.25 eV (5%), and at worst by 0.53 eV. About a tenth of charged sites have a potential that is centred away from the guest, and can be further off. VASP's r²SCAN, at the same structures, differed from 21 energies of solution by a mean of 0.04 eV (1.5%). A search twice as hard found a site over 0.1 eV lower for 16 of 81 charges, and ended that much higher for 3. Real films have rarer and deeper sites, and other defects, than a few small cells do, and their density may differ.", "film_alone": {"atoms_in_a_cell": {"O": 63, "Y": 42}, "density_g_per_cm3": 5.19, "r²SCAN_permittivity_at_Γ_as_a_median_of_three_cells": {"static": 17.87, "optical": 3.85}, "gap_at_Γ_eV": {"r²SCAN": 4.22, "r²SCAN+rVV10": 4.15, "PBEsol": 3.64, "HSE06": 5.21, "DD-PBE0": 6.03}}, "definitions": "An energy of solution is that of moving one atom from its own crystal (white (β) Sn, relaxed in each semilocal method on a dense mesh), or from the vacuum, to the lowest site found in a cell. Any electrons go to or from the middle of that method's gap. A real contact sets another Fermi level, and each eV higher adds the charge × 1 eV, so a negative energy needn't mean that the metal dissolves. A charge is the whole cell's, and needn't be the guest's oxidation state. Its images are corrected by Kumagai and Oba's scheme. Charges from 0 to +4 were tried. A learned potential relaxed over 100 starts in a cell, in its voids and its bonds, and at each charge r²SCAN relaxed the lowest few and some others. In cell 2 r²SCAN also started from low sites found there for Rh, Fe and In. The guest replaces no atom, so a slow reaction with the film could end lower. A charge has values only if r²SCAN leaves no loose electron, hole or spin in the film in at least half of the cells, though the film's own bonds may take up or give a pair of electrons. A level under 0 or over the gap lies in a band. Two of the film's atoms count as bonded up to 0.33 Å over their covalent radii's sum, unless both are Si, Ge, B or P and they share two or more N, O or C neighbours. A bond is listed as broken or made only if their distance also changes by over 0.5 Å, and a metal's contacts with metals, Si or Ge aren't listed.", "stablest_charge_at_mid-gap": {"r²SCAN": "+2", "r²SCAN+rVV10": "+2", "PBEsol": "+2", "HSE06": "+2", "DD-PBE0": "+2"}, "its_mean_energy_of_solution_eV": {"from_its_crystal": {"r²SCAN+rVV10": 0.43, "PBEsol": 0.49}, "from_the_free_atom": {"r²SCAN+rVV10": -2.96, "PBEsol": -3.07, "HSE06": -2.63, "DD-PBE0": -2.73}}, "references'_moments_μB": {"the_free_atom": 2.0}, "mean_charge_levels_over_the_valence_edge_eV": {"r²SCAN": {"+4/+2": 1.81, "+2/0": 2.92}, "r²SCAN+rVV10": {"+4/+2": 1.79, "+2/0": 2.9}, "PBEsol": {"+4/+2": 1.46, "+2/0": 2.54}, "HSE06": {"+4/+2": 2.51, "+2/0": 3.64}, "DD-PBE0": {"+4/+2": 2.96, "+2/0": 4.09}}, "methods_agree_on": {"the_stablest_charge": true, "the_sign_from_its_crystal": true, "the_sign_from_the_free_atom": true}, "by_charge": {"0": {"mean_from_its_crystal_eV": {"r²SCAN": 2.34, "r²SCAN+rVV10": 2.08, "PBEsol": 1.93}, "mean_from_the_free_atom_eV": {"r²SCAN": -0.79, "r²SCAN+rVV10": -1.31, "PBEsol": -1.63, "HSE06": -0.56, "DD-PBE0": -0.59}, "r²SCAN_lowest_sites": {"cell 2": {"from_its_crystal_eV": 2.34, "film's_bonds_changed": {"broken": {"Y–O": 10}, "made": {"Y–O": 10}}, "neighbours_Å": "O 2.09, O 2.18, O 2.48, Y 2.97, Y 3.02, Y 3.15", "guest's_Bader_charge_e": 0.23, "cell's_moment_μB": 0, "highest_filled_level": {"over_the_film's_valence_edge_eV": 2.25, "share_on_the_guest": 0.36}, "atoms_within_3.6_Å_of_the_guest_xyz": "O 1.04 -1.44 1.10; O -1.70 -1.12 -0.77; O 1.02 1.57 1.62; O -1.50 1.99 -1.55; Y -2.84 0.84 0.18; Y -0.18 3.01 -0.01; Y 2.89 -0.52 -1.15; O 1.62 -2.36 -1.55; Y -0.80 1.45 2.94; Y -0.60 -2.17 2.51; Y -0.41 -2.23 -2.57; Y -0.05 1.33 -3.22; O 2.09 0.74 -2.75; Y 2.32 -0.35 2.67; O 0.18 -0.39 3.56"}}}, "+1": {"mean_from_its_crystal_eV": {"r²SCAN": 1.94, "r²SCAN+rVV10": 1.69, "PBEsol": 1.46}, "mean_from_the_free_atom_eV": {"r²SCAN": -1.19, "r²SCAN+rVV10": -1.7, "PBEsol": -2.11, "HSE06": -1.26, "DD-PBE0": -1.31}, "r²SCAN_lowest_sites": {"cell 2": {"from_its_crystal_eV": 1.94, "charge_correction_in_that_eV": 0.07, "film's_bonds_changed": {"broken": {"Y–O": 3}, "made": {"Y–O": 5}}, "neighbours_Å": "O 2.07, O 2.10, Y 3.11, Y 3.31, Y 3.72", "guest's_Bader_charge_e": 0.66, "cell's_moment_μB": 1.0, "guest's_Hirshfeld_moment_μB": 0.43, "highest_filled_level": {"over_the_film's_valence_edge_eV": 2.38, "share_on_the_guest": 0.42}, "lowest_empty_level": {"over_the_film's_valence_edge_eV": 3.5, "share_on_the_guest": 0.37}, "atoms_within_3.6_Å_of_the_guest_xyz": "O -0.24 -1.77 1.05; O -0.25 -1.10 -1.78; O -0.80 1.22 2.43; Y 1.02 -0.40 2.84; O -2.88 -0.99 0.27; O -2.23 1.95 -0.92; Y 2.23 2.15 -0.24; Y -1.56 0.53 -2.72; Y -1.59 -2.65 -0.79; Y -2.83 1.20 1.23; O 3.01 0.38 -1.44; O 2.74 1.06 1.62; O 0.50 3.31 0.37; Y 1.83 -1.43 -2.61"}}}, "+2": {"mean_from_its_crystal_eV": {"r²SCAN+rVV10": 0.43, "PBEsol": 0.49}, "mean_from_the_free_atom_eV": {"r²SCAN+rVV10": -2.96, "PBEsol": -3.07, "HSE06": -2.63, "DD-PBE0": -2.73}, "r²SCAN_lowest_sites": {"cell 2": {"charge_correction_in_that_eV": 0.24, "film's_bonds_changed": {"broken": {"Y–O": 20}, "made": {"Y–O": 20}}, "neighbours_Å": "O 2.04, O 2.06, O 2.09, Y 3.13, Y 3.28, Y 3.69", "guest's_Bader_charge_e": 1.21, "cell's_moment_μB": 0, "highest_filled_level": {"over_the_film's_valence_edge_eV": -0.24, "share_on_the_guest": 0.26}}}}, "+3": {"mean_from_its_crystal_eV": {"r²SCAN": 1.43, "r²SCAN+rVV10": 1.11, "PBEsol": 1.23}, "mean_from_the_free_atom_eV": {"r²SCAN": -1.7, "r²SCAN+rVV10": -2.27, "PBEsol": -2.34, "HSE06": -2.08, "DD-PBE0": -2.2}, "r²SCAN_lowest_sites": {"cell 2": {"from_its_crystal_eV": 1.43, "charge_correction_in_that_eV": 0.35, "film's_bonds_changed": {"broken": {"Y–O": 17}, "made": {"Y–O": 20}}, "neighbours_Å": "O 2.08, O 2.08, O 2.09, O 2.22, O 2.38", "guest's_Bader_charge_e": 1.84, "cell's_moment_μB": 1.0, "guest's_Hirshfeld_moment_μB": 0.31, "highest_filled_level": {"over_the_film's_valence_edge_eV": 1.44, "share_on_the_guest": 0.31}, "lowest_empty_level": {"over_the_film's_valence_edge_eV": 2.47, "share_on_the_guest": 0.3}, "atoms_within_3.6_Å_of_the_guest_xyz": "O -0.70 1.02 -1.67; O -1.01 -1.23 1.34; O 1.67 0.88 0.89; O -1.09 1.52 1.20; O -0.57 -1.80 -1.44; Y 0.62 -3.11 -0.08; Y -2.11 2.45 -0.61; O 2.39 0.12 -2.39; Y 2.85 -0.85 1.63; Y -2.34 -0.76 -2.37; Y -2.13 0.20 2.68; Y 0.84 2.42 2.38; Y 0.84 -1.28 -3.17"}}}, "+4": {"mean_from_its_crystal_eV": {"r²SCAN": 1.32, "r²SCAN+rVV10": 0.99, "PBEsol": 1.22}, "mean_from_the_free_atom_eV": {"r²SCAN": -1.81, "r²SCAN+rVV10": -2.4, "PBEsol": -2.35, "HSE06": -2.45, "DD-PBE0": -2.62}, "r²SCAN_lowest_sites": {"cell 2": {"from_its_crystal_eV": 1.32, "charge_correction_in_that_eV": 1.07, "film's_bonds_changed": {"broken": {"Y–O": 16}, "made": {"Y–O": 19}}, "neighbours_Å": "O 1.98, O 1.98, O 2.02, O 2.04, O 2.11", "guest's_Bader_charge_e": 2.44, "cell's_moment_μB": 0, "lowest_empty_level": {"over_the_film's_valence_edge_eV": 3.2, "share_on_the_guest": 0.2}, "atoms_within_3.6_Å_of_the_guest_xyz": "O 1.77 0.62 0.62; O -0.59 -1.28 1.40; O -0.45 1.03 -1.68; O 0.00 -1.58 -1.29; O -0.97 1.48 1.16; Y -1.87 2.51 -0.71; Y -2.01 -0.74 -2.45; Y -1.82 0.10 2.80; Y 1.06 -3.21 -0.13; Y 1.13 2.33 2.22"}}}}, "doubts": ["Some of these results are doubtful; see the notes after them."], "notes_on_the_results": {"doubts": ["At charge +1 in cell 2, the film ends 0.11 eV lower in r²SCAN once the guest is taken out again, and that gain isn't counted.", "At charge +2 in cell 2, the film ends 0.14 eV lower in r²SCAN once the guest is taken out again, and that gain isn't counted."]}, "run_times": ["the guest's starting places, by geometry alone: 7 s on 4 vCPUs (AMD EPYC 9755).", "relaxations with a learned potential, and not DFT, 10 runs (106 atoms): 3 to 20 s each on one shared H100.", "relaxations at each charge, in r²SCAN at the searches' cutoff, in our DFT code (106 atoms): 130 s on one H100.", "relaxations at each charge, in r²SCAN at the searches' cutoff, in our DFT code, 6 runs (106 atoms): 450 to 1,494 s each on 4 vCPUs (AMD EPYC 9755).", "relaxations of the film with the guest taken out, in r²SCAN at the searches' cutoff, in our DFT code, 3 runs (105 atoms): 213 to 952 s each on 4 vCPUs (AMD EPYC).", "single points in r²SCAN, with the search for lower states, in our DFT code, 3 runs (105 atoms): 162 to 574 s each on 8 vCPUs (AMD EPYC 9755).", "single points in r²SCAN, then r²SCAN+rVV10, then PBEsol, with the search for lower states, in our DFT code, 6 runs (105 to 106 atoms): 120 to 574 s each on 8 vCPUs (AMD EPYC, AMD EPYC 9755).", "single points in HSE06, then DD-PBE0, with the search for lower states, in our DFT code (105 atoms): 14 s on one H200.", "single points in HSE06, then DD-PBE0, with the search for lower states, in our DFT code, 5 runs (106 atoms): 15 to 50 s each on one H100.", "the free atom in r²SCAN, in our DFT code (1 atoms): 185 s on 8 vCPUs (AMD EPYC).", "the free atom in r²SCAN+rVV10, in our DFT code (1 atoms): 380 s on 8 vCPUs (AMD EPYC).", "the free atom in PBEsol, in our DFT code (1 atoms): 100 s on 8 vCPUs (AMD EPYC).", "the free atom in HSE06, in our DFT code (1 atoms): 107 s on 8 vCPUs (AMD EPYC).", "the free atom in DD-PBE0, in our DFT code (1 atoms): 180 s on 8 vCPUs (Intel Xeon).", "the guest's own crystal, relaxed in r²SCAN, in our DFT code (4 atoms): 27 s on 8 vCPUs (AMD EPYC).", "the guest's own crystal, relaxed in r²SCAN+rVV10, in our DFT code (4 atoms): 42 s on 8 vCPUs (AMD EPYC).", "the guest's own crystal, relaxed in PBEsol, in our DFT code (4 atoms): 17 s on 8 vCPUs (AMD EPYC)."]}